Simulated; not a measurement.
{"formula": "NaAlSiS4", "space_group": "Cmcm", "property": "Bader charges", "method": {"name": "r²SCAN, with Bader's analysis of the density", "program": "our DFT code", "known_error": "In our tests on over 100 crystals, our DFT code's and VASP's mean charges of an element differed by 0.01 e in the median, and by about 0.3 e at most, in perchlorates, where our DFT code's match a calculation with all the electrons."}, "notes": ["A Bader charge is not an oxidation state: in a salt it's usually smaller, and in an alloy it also counts how the atoms share the space.", "Our own script averages the atoms' charges, and gives any maximum of the density on a bond between two like atoms of a non-metal or metalloid to those atoms.", "The remaining notes are on the crystal's structure and ground state.", "The gap in r²SCAN is typically 20 to 30% too narrow, by our tests."], "caution": "The crystal's structure or ground state is in some doubt; see the notes after the results.", "values": {"mean_charges_e": {"Na": 0.87, "Al": 2.35, "Si": 2.71, "S": -1.48}, "mean_basin_volumes_Å3": {"Na": 9.5, "Al": 5.4, "Si": 5.8, "S": 33.7}}, "structure": {"cell": {"a": 7.752, "b": 11.313, "c": 7.083}, "sites": [["Na", "4a", 0, 0, 0], ["Al", "4c", 0, 0.3714, 0.25], ["Si", "4c", 0, 0.6322, 0.25], ["S", "8f", 0, 0.2538, 0.5099], ["S", "8g", 0.2104, 0.51, 0.25]], "relaxed_in": "r²SCAN", "starting_structure": "a calculated one from the Alexandria database"}, "ground_state": {"method": "r²SCAN", "program": "our DFT code", "energy_above_hull_meV_per_atom": 44, "magnetic_order": "none"}, "notes_on_the_results": {"notes": ["The remaining notes are on the crystal's structure and ground state.", "The crystal lies 44 meV per atom above another structure of this formula, one from our own calculations in space group P4/nbm."]}, "run_times": {"this_property": ["Our DFT code, r²SCAN single point with Bader charges (14 atoms, 128 k-points): 29 s on 4 vCPUs (Intel Xeon)."]}}